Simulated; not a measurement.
{"formula": "La3In3Al", "space_group": "C2/m", "property": "relaxed structure and formation energy", "method": {"name": "r²SCAN", "program": "dft", "known_error": "On alloys and other crystals with few anions or none in our tests, it missed measured formation enthalpies by 0.05 eV per atom and volumes by 1.5% on average. Its competing phases and elements may have used any of our builds. Put on one zero, their energies agreed within 0.13 meV per atom in nine of ten, but about one magnetic run in fifty ended in another state."}, "notes": ["The hull is built from a list of measured and predicted phases of these elements, in the same method. Most of those were relaxed by a learned potential and then loosely by DFT, which in a few left the potential's cell as it was.", "The states at the Fermi level are averaged over about 0.1 eV.", "A label such as La1 counts that element's sites, in the structure's order.", "The formation energy is relative to double hcp La, tetragonal In and fcc Al.", "Our list of phases has no other structure of this formula, so none was compared.", "r²SCAN can give a metal moments that are too large, or that the real one lacks, and can choose the wrong order."], "structure": {"cell": {"a": 11.85, "b": 4.785, "c": 15.754, "beta": 109.55}, "sites": [["La", "4i", 0.0312, 0, 0.3829], ["La", "4i", 0.1001, 0, 0.9194], ["La", "4i", 0.2437, 0, 0.2274], ["In", "4i", 0.3597, 0, 0.46], ["In", "4i", 0.3868, 0, 0.925], ["In", "4i", 0.4655, 0, 0.7655], ["Al", "4i", 0.2596, 0, 0.6124]], "relaxed_in": "r²SCAN", "before_relaxation": {"source": "a calculated one from the Alexandria database", "space_group": "C2/m", "cell": {"a": 11.951, "b": 4.725, "c": 15.755, "beta": 109.1}, "sites": [["La", "4i", 0.0194, 0, 0.3847], ["La", "4i", 0.1061, 0, 0.9233], ["La", "4i", 0.2372, 0, 0.2314], ["In", "4i", 0.3493, 0, 0.4582], ["In", "4i", 0.3886, 0, 0.9223], ["In", "4i", 0.4804, 0, 0.7676], ["Al", "4i", 0.2735, 0, 0.6165]]}}, "values": {"formation_energy_eV_per_atom": -0.62, "energy_above_hull_meV_per_atom": 23, "cohesive_energy_eV_per_atom": 3.85, "band_gap_eV": 0.0, "states_at_fermi_level_per_eV_per_atom": 0.51, "unenhanced_sommerfeld_coefficient_mJ_per_K2_per_mol_of_atoms": 1.2, "density_g_per_cm3": 6.22, "volume_Å3_per_atom": 30.06, "magnetic_order": "ferromagnetic", "kind_of_order_is_decided_in_this_method": true, "net_moment_μB_per_formula_unit": 1.26, "dimensions_of_bonding": 3, "is_polar": false, "nearest_neighbours_Å": {"In–Al": 2.8, "In–In": 2.92, "La–In": 3.35}, "neighbours": {"La1": "7 In at 3.35 to 3.67 Å, 4 Al (2 at 3.43, 1 at 3.47 and 1 at 3.72 Å) and 4 La (1 at 4.00, 1 at 4.06 and 2 at 4.21 Å)", "La2": "7 In at 3.37 to 3.50 Å and 4 La (1 at 3.96, 1 at 4.02 and 2 at 4.17 Å)", "La3": "6 In at 3.38 to 3.47 Å, 2 Al at 3.49 Å and 6 La at 3.96 to 4.21 Å", "In1": "3 Al (2 at 2.82 and 1 at 3.01 Å), 1 In at 3.14 Å and 6 La at 3.37 to 3.67 Å", "In2": "2 In at 2.92 and 2.96 Å (103° apart) and 7 La at 3.37 to 3.50 Å", "In3": "1 Al at 2.80 Å, 1 In at 2.96 Å (Al–In–In 108°) and 7 La at 3.35 to 3.47 Å", "Al": "4 In (1 at 2.80, 2 at 2.82 and 1 at 3.01 Å) and 6 La at 3.43 to 3.72 Å"}, "lowest_mixture_of_other_formulas": [{"formula": "LaIn", "space_group": "I4/mmm", "share_of_atoms": 0.5, "formation_energy_eV_per_atom": -0.66, "structure_is_from": "our own calculations"}, {"formula": "La3In5", "space_group": "Cmcm", "share_of_atoms": 0.286, "formation_energy_eV_per_atom": -0.686, "structure_is_by_analogy": true}, {"formula": "LaAl2", "space_group": "Fd-3m", "share_of_atoms": 0.214, "formation_energy_eV_per_atom": -0.541, "structure_is_from": "the Materials Project"}], "energy_above_that_mixture_meV_per_atom": 23}, "notes_on_the_results": {"notes": ["DFT reaches this structure both by itself and after a learned potential has taken the relaxation's first steps. No distortion of lower symmetry was looked for, except any that an order of spins or orbitals brings, so the crystal may be unstable against one."]}, "run_times": {"relaxation_and_ground_state": ["The learned potential PET-MAD, first guess at the structure, which DFT may not use (14 atoms): 19 s on 4 vCPUs (AMD EPYC).", "r²SCAN single point, 2 runs (14 atoms, 25 k-points, spin-polarised): 26 to 33 s each on 4 vCPUs (AMD EPYC).", "r²SCAN single point, 32 runs: from 10 s (14 atoms, 108 k-points, light settings) to 2.4 min (28 atoms, 150 k-points, spin-polarised) on 16 vCPUs (AMD EPYC), summing to 25 min.", "r²SCAN relaxation, 2 runs (14 atoms, spin-polarised): 27 s (36 k-points, 5 steps) and 54 s (120 k-points, 6 steps) on 16 vCPUs (AMD EPYC).", "r²SCAN single point with band energies (14 atoms, 300 k-points, bands at 168 k-points, spin-polarised): 1.8 min on 16 vCPUs (AMD EPYC).", "Together these used 7.5 vCPU-hours."]}}